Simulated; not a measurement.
{"formula": "Nb3TeICl6", "space_group": "P3m1", "property": "effective masses", "method": {"name": "r²SCAN+rVV10 without spin–orbit coupling or phonons, as the bare bands' conductivity masses, averaged over each edge's carriers at 300 K", "program": "The DFT code and BoltzTraP2 26.3.1"}, "notes": ["A carrier's mass is the harmonic mean over directions.", "The distance to the next band is the least at one k-point, among the states within 0.1 eV of the edge."], "caution": "Some of these results are doubtful; see the notes after them.", "values": {"electron_mass_mₑ": 3.1, "electron_masses_by_direction_mₑ": {"in the ab plane": 7.8, "along c": 1.4}, "electron_density_of_states_mass_mₑ": 6.0, "effective_density_of_conduction_states_at_300_K_per_cm3": 3.7e+20, "conduction_bottom_at": "M", "distance_to_the_next_conduction_band_eV": 0.61, "hole_mass_mₑ": 7.2, "hole_masses_by_direction_mₑ": {"in the ab plane": 9.2, "along c": 5.0}, "hole_density_of_states_mass_mₑ": 11, "effective_density_of_valence_states_at_300_K_per_cm3": 8.6e+20, "valence_top_at": "M", "distance_to_the_next_valence_band_eV": 0.0}, "structure": {"cell": {"a": 7.022, "c": 6.645}, "sites": [["Nb", "3d", 0.1379, 0.8621, 0], ["Te", "1a", 0, 0, 0.3203], ["I", "1b", "1/3", "2/3", 0.7284], ["Cl", "3d", 0.4976, 0.5024, 0.1898], ["Cl", "3d", 0.8357, 0.1643, 0.7688]], "relaxed_in": "r²SCAN+rVV10", "starting_structure": "a calculated one, made by putting other elements into a structure from the Materials Project or the Crystallography Open Database and relaxing it with the learned potential PET-OMat"}, "ground_state": {"method": "r²SCAN+rVV10", "program": "dft", "energy_above_hull_meV_per_atom": 8, "magnetic_order": "none"}, "notes_on_the_results": {"notes": ["The gap of these bands, 0.89 eV, is well under HSE06's with spin–orbit coupling, 1.56, so their edges may be other states than the real ones, or have other shapes.", "The remaining notes are on the crystal's structure and ground state.", "At its size, the gap in r²SCAN+rVV10 is typically 20 to 40% too narrow, by our tests, and can be under half the real one."], "on_the_method": {"known_error": "We have no test on bands as narrow as its electrons' and holes', whose masses depend strongly on the functional, and whose real carriers often hop as small polarons."}}, "run_times": {"this_property": ["r²SCAN+rVV10 single point with band energies (11 atoms, 5×5×5 k-mesh, bands at 27 k-points): 9 s on 4 vCPUs (AMD EPYC).", "r²SCAN+rVV10 single point with band energies, 4 runs (11 atoms, 5×5×5 k-mesh): from 19 s (bands at 136 k-points) to 39 s (bands at 320 k-points) on 16 vCPUs (Intel Xeon), summing to 1.9 min.", "BoltzTraP2, band interpolation and Boltzmann transport (11 atoms, 3 bands, 327 irreducible k-points): 3 s on 4 vCPUs (AMD EPYC).", "Together these used 32 vCPU-minutes."]}}